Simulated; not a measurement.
{"formula": "Mg2BeBr6", "space_group": "C2/c", "property": "band gap", "method": {"name": "HSE06, without phonons or spin–orbit coupling, but for the values that name the coupling", "program": "dft"}, "notes": ["HSE06's band edges were sought on its k-mesh, at points where the ground state's bands lie at or near their edges, and where its own levels pointed to a narrower gap. So a place that symmetry doesn't fix is usually taken from those bands, and is only rough.", "Coordinates of k are in the reciprocal axes of the conventional cell."], "caution": "The crystal's structure or ground state is in some doubt; see the notes after the results.", "structure": {"cell": {"a": 13.627, "b": 14.027, "c": 6.326, "beta": 118.56}, "sites": [["Mg", "8f", 0.2088, 0.0892, 0.4043], ["Be", "4e", 0, 0.3123, 0.25], ["Br", "8f", 0.1013, 0.4003, 0.5683], ["Br", "8f", 0.1102, 0.2329, 0.1504], ["Br", "8f", 0.1498, 0.0748, 0.7204]], "relaxed_in": "r²SCAN+rVV10", "starting_structure": "a calculated one from the Alexandria database"}, "values": {"band_gap_eV": 5.52, "gap_type": "indirect", "valence_top_at": "near k = (0.74, 0, −0.45)", "conduction_bottom_at": "Γ", "least_direct_gap_eV": 5.59, "least_direct_gap_at": "Γ", "band_gap_with_spin_orbit_eV": 5.46}, "ground_state": {"method": "r²SCAN+rVV10", "program": "dft", "energy_above_hull_meV_per_atom": 86, "band_gap_eV": 4.94, "magnetic_order": "none"}, "notes_on_the_results": {"notes": ["The gap with spin–orbit coupling is HSE06's, less the 0.06 eV that the coupling takes from the gap in r²SCAN on this structure.", "In r²SCAN the coupling makes the gap direct.", "The remaining notes are on the crystal's structure and ground state.", "The crystal's relaxation moved far from the starting structure."], "on_the_method": {"known_error": "In our tests on ten ionic halides to which it gave 4 to 6 eV, HSE06 was 1.1 to 2.6 eV narrower than the measured band gap."}}, "run_times": {"this_property": ["HSE06 single point with band energies (18 atoms, 12 k-points, bands at 4 k-points): 21 s on 16 vCPUs (Intel Xeon).", "r²SCAN single point (18 atoms, 18 k-points): 16 s on 4 vCPUs (Intel Xeon).", "r²SCAN single point (18 atoms, 80 k-points): 10 s on 16 vCPUs (Intel Xeon).", "r²SCAN single point with band energies (18 atoms, 18 k-points, bands at 61 k-points): 12 s on 16 vCPUs (Intel Xeon).", "r²SCAN single point with band energies, 2 runs (18 atoms, 18 k-points): 22 s (bands at 11 k-points) and 25 s (bands at 16 k-points) on 4 vCPUs (Intel Xeon).", "r²SCAN+SOC single point with band energies (18 atoms, 18 k-points, with a search for the band edges over many further k-points): 23 s on 16 vCPUs (Intel Xeon).", "Together these used 22 vCPU-minutes.", "Of these, the runs added for a study of the band edges with spin–orbit coupling (methods run: r²SCAN, r²SCAN+SOC) used 16 vCPU-minutes.", "A calculation may also rest on runs that weren't added for it."]}}